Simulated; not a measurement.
{"material": "amorphous Al₅₀Ba₂₄Hf₁₈La₈ oxynitride with 22% N", "nominal_atomic_percent": {"Al": 21.51, "Ba": 10.33, "Hf": 7.74, "La": 3.44, "N": 12.53, "O": 44.44}, "how_its_cells_were_made": "The learned potential PET-MAD-S 1.6 cooled 6 melts of about 99 atoms (starting temperature 3500 to 4500 K) at 76 to 99 K/ps, with its pressure corrected to DFT's, to 45% of their starting temperature, and then to 300 K in a few ps. VASP, in r²SCAN+rVV10 without spin, then relaxed each glass's atoms and volume at 0 K. Springs kept the hot anions from pairing. So fast a quench leaves more disorder than a real glass has, and the composition may really crystallise or unmix.", "cells": 6, "density": {"method": "The volume that VASP's r²SCAN+rVV10 gave after the learned potential's quench.", "known_error": "It was 4% from the measured density (root mean square) in 45 oxide glasses and dense films.", "g_per_cm3": 5.26}, "thermal_conductivity": {"method": "Calculated by the harmonic theory of Allen and Feldman, in r²SCAN+rVV10 without spin, by our plane-wave PAW DFT code. That relaxed each cell's atoms again at its volume, to 0.003 eV/Å, and found its force constants by perturbation theory, at 500 eV and Γ. They were interpolated to 4×4×4 wavevectors, with the long-ranged forces of the Born charges. A mode's diffusivity sums its couplings to the others by the heat flux, and we gave that sum's delta function a Gaussian's standard deviation of 1.1 to 1.2 meV, which is four spacings of the lower half of the modes. The modes have Bose–Einstein statistics, and the structure is frozen at every temperature. Anharmonicity, the long free paths of sound waves, any electrons' heat and a film's interfaces are left out.", "known_error": "It usually reads low, and it failed its check on films. For about 55 bulk oxide glasses at room temperature, it gave a median 0.8 of the measured value, and 0.65 to 1.1 for eight in ten. About a quarter of those were measured as diffusivities, which we multiplied by our own heat capacities. For 19 oxide and nitride films the median was 0.8 too, but that range was 0.5 to 1.6, and it predicted the changes between one laboratory's films no better than assuming none. In–Zn and In–Ga–Zn oxides read 0.45 to 0.75, and no oxide of Hf or Zr could be checked. Other temperatures are nearly unchecked, and the cold values can be much lower still, as Si₃N₄'s was at 100 K.", "numerical_tests": "In tests on three to fourteen oxide cells each, other k-points, a higher cutoff or HSE06 moved the value at 300 K by under 2%. Twice the atoms moved Al₂O₃'s by 2%, and SiO₂'s by −1 ± 8%. VASP's force constants, with our own sum, agreed within 3% in two cells.", "cautions": ["Some of these results are doubtful; see the notes after them."], "at_300_k_w_per_m_k": 0.614, "its_standard_error_over_the_cells": 0.01, "by_cell_at_300_k_w_per_m_k": {"1": 0.623, "2": 0.587, "3": 0.588, "4": 0.597, "5": 0.653, "6": 0.636}, "thermal_diffusivity_at_300_k_mm2_per_s": 0.303, "by_temperature_w_per_m_k": {"100 K": 0.312, "150 K": 0.424, "200 K": 0.508, "250 K": 0.569, "300 K": 0.614, "400 K": 0.672, "500 K": 0.705, "600 K": 0.725}, "notes_on_the_results": {"cautions": ["In cell 6, some interpolated modes away from Γ are imaginary, and are left out."]}}, "minimum_thermal_conductivity": {"method": "Cahill and Pohl's formula, for comparison, with the speeds of sound from Voigt's averages of VASP's r²SCAN+rVV10 elastic constants. For those a learned potential proposed how the ions follow a strain.", "known_error": "For about 75 oxides and nitrides, the value at 300 K was a median 1.0 times the measured one, and 0.7 to 1.6 for eight in ten. Such cells' Young's moduli average about a fifth under the measured ones, so the speeds are probably a tenth low.", "longitudinal_and_transverse_speeds_km_per_s": [4.76, 2.53], "at_300_k_w_per_m_k": 0.82, "at_high_temperature_w_per_m_k": 0.9}, "thermodynamics": {"method": "Our harmonic sums over the same r²SCAN+rVV10 modes of our DFT code, at constant volume.", "known_error": "They weren't checked against measurements. They leave out anharmonicity, expansion, the glass transition and the configurational entropy.", "heat_capacity_j_per_g_k": {"100 K": 0.167, "150 K": 0.242, "200 K": 0.302, "250 K": 0.349, "300 K": 0.385, "400 K": 0.433, "500 K": 0.461, "600 K": 0.479}, "vibrational_entropy_at_300_k_j_per_k_and_mole_of_atoms": 20.3, "zero_point_energy_mev_per_atom": 72.5}, "vibrations": {"method": "Our sums over the same harmonic r²SCAN+rVV10 modes and Allen–Feldman diffusivities of our DFT code, with the cells pooled. A participation ratio is 1 where all atoms share a mode's energy equally.", "known_error": "They weren't checked against measurements. In four cells of various glasses, VASP's wavenumbers agreed within about 5 cm⁻¹ (root mean square). So small a cell describes the lowest band poorly, and overstates a localised mode's participation ratio.", "columns": ["per cent of the modes", "their mean diffusivity in mm²/s", "per cent of the conductivity at 300 K", "their mean participation ratio at Γ", "per cent of the infrared intensity at Γ, by the Born charges of every cell"], "by_wavenumber_per_cm": {"0 to 100": [12.7, 0.441, 25.0, 0.15, 1.5], "100 to 200": [16.2, 0.301, 21.1, 0.29, 6.2], "200 to 300": [14.6, 0.304, 17.7, 0.4, 9.4], "300 to 400": [13.0, 0.312, 14.6, 0.38, 10.3], "400 to 500": [10.9, 0.255, 8.6, 0.31, 13.9], "500 to 600": [8.9, 0.212, 4.9, 0.25, 13.6], "600 to 700": [8.6, 0.208, 3.8, 0.22, 16.5], "700 to 800": [7.7, 0.196, 2.5, 0.17, 17.5], "800 to 900": [5.8, 0.188, 1.5, 0.13, 8.4], "900 to 1000": [1.6, 0.074, 0.1, 0.04, 2.4], "1000 to 1100": [0.1, 0.025, 0.0, 0.02, 0.3]}}, "dielectric_response": {"method": "Perturbation theory in r²SCAN+rVV10 by our DFT code, on a shifted 2×2×2 mesh, with the ions' part from the harmonic modes at Γ. One soft mode can dominate that part in a cell, so these are medians over every cell.", "known_error": "These weren't themselves checked against measurements. In 356 oxide cells both constants were a median 2% above those of a method in VASP, whose static constant erred by about 25% against measured oxides. That one was 1.6 to 1.8 times too high for five of nine films with much La or Zr, and only 0.4 to 0.6 of the four highest measured constants, those of Nb₂O₅, SrTa₂O₆, LaLuO₃ and a bismuth borate.", "electronic_dielectric_constant": 3.67, "static_dielectric_constant": 14.0, "mean_born_charges_e": {"Al": 2.56, "Ba": 2.71, "Hf": 4.17, "La": 3.95, "N": -2.55, "O": -2.17}}, "run_times": ["r²SCAN+rVV10 relaxation, perturbation theory with a field and Allen–Feldman sums in our DFT code, 6 runs (97 to 100 atoms): 564 to 796 s each on 16 vCPUs (AMD EPYC)."]}